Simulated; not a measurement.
{"formula": "LaY3As4", "space_group": "Cmmm", "property": "surface energy and work function", "of": {"face": "(2 0 1)", "termination": "LaY3As4, with LaY3As4 at 2.95 Å beneath it as cut"}, "method": {"name": "r²SCAN+rVV10 on a slab", "program": "dft", "known_error": "In our r²SCAN tests, work functions were 0.2 eV too low on average and up to 0.7 (37 faces of 16 crystals), and five elements' mean surface energies within 21% of measurement; compounds' are untested."}, "notes": ["The surface stress is rough: in our test on one face of a metal, it went from 0.8 to 1.9 N/m with the mesh and the thickness.", "The cut breaks 8.6 Y–As (2.90 to 2.95 Å) and 2.9 La–As (3.01 Å) bonds per nm², for the two new faces together.", "The slab is bare and stoichiometric. A learned potential (PET-OMat) chose its cut and starting positions, from which r²SCAN+rVV10 relaxed it. A reconstruction may have been missed, and no other thickness was tried."], "values": {"surface_energy_J_per_m2": 0.85, "work_function_eV": 3.92, "tensile_surface_stress_averaged_over_directions_N_per_m": 1.3, "outer_atoms_move_out_from_slab_middle_A": {"As": 0.03, "La": 0.06, "Y": -0.15}}, "structure": {"cell": {"a": 8.349, "b": 11.799, "c": 4.173}, "sites": [["La", "2a", 0, 0, 0], ["Y", "2b", 0.5, 0, 0], ["Y", "4f", 0.25, 0.25, 0.5], ["As", "4h", 0.2592, 0, 0.5], ["As", "4i", 0, 0.2544, 0]], "relaxed_in": "r²SCAN+rVV10", "starting_structure": "a calculated one from the Alexandria database", "slab": {"atoms": 32, "thickness_A": 11.8, "surface_cell": {"a": 8.35, "b": 8.35, "gamma": 90.0}}}, "ground_state": {"method": "r²SCAN+rVV10", "program": "dft", "energy_above_hull_meV_per_atom": 18, "magnetic_order": "none"}, "run_times": {"this_property": ["The learned potential PET-OMat, first guess at the structure, which DFT may not use (8 atoms): 10 s on 4 vCPUs (AMD EPYC).", "The learned potential PET-OMat, screening and relaxations of candidate slabs, 3 runs (at most 112 atoms): from 21 s (1 face) to 83 s (13 faces) on 16 vCPUs, summing to 2.3 min.", "r²SCAN+rVV10 relaxation in a fixed cell, 3 runs (cell with vacuum): from 41 s (32 atoms, 25 k-points, 4 steps) to 2.0 min (24 atoms, 45 k-points, 5 steps) on 16 vCPUs (Intel Xeon), summing to 4.2 min.", "r²SCAN+rVV10 single point, 6 runs: from 20 s (8 atoms, 1,078 k-points) to 1.7 min (24 atoms, 91 k-points, cell with vacuum) on 16 vCPUs (Intel Xeon), summing to 5.2 min.", "r²SCAN+rVV10 single point with band energies (32 atoms, 56 k-points, bands at 16 k-points, cell with vacuum): 79 s on 16 vCPUs (AMD EPYC).", "Together these used 3.5 vCPU-hours.", "These runs were for 3 cuts of its faces together."]}}